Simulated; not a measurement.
{"series": "Ions by the loss of Cl from TaOₙCl, in the gas", "what_changes": "the number of O ligands, n", "about": "These values are gathered from the members' own records, and the series may have further members that aren't given here. A pair of members is compared in the methods that have both. The methods disagree on it if two put it in opposite orders, each by more than any stated margin, and it's otherwise too close to tell if one is within that margin. Signs are counted likewise. A percentage is null where the mean size is within the margin. Agreement between methods doesn't show that they're right.", "quantities": [{"quantity": "the threshold at 0 K of dissociative attachment, with the electron on what is lost, in eV", "methods_and_checks": ["A threshold is the least energy that an electron has to bring for the parts at rest, with no barrier or resonance calculated, and a negative one means that the step gives out energy. Single points in PySCF, in a triple-zeta basis with diffuse functions (quadruple zeta for CCSD(T)), on ωB97X-D3(BJ) structures, with a shared spin–orbit shift and, unless the value is vertical, zero-point energy. A member may never have been made. Each ion has the lowest form that any start reached. Other isomers weren't searched for, and may lie lower. Thresholds of attachment aren't checked against measurements."], "members": [{"member": "e⁻ + TaCl → Ta + Cl⁻", "note": "The methods disagree on the spin of TaCl: the quintet is lower in PBE0-D3(BJ) and r²SCAN-D4, by up to 0.22 eV. The relaxed TaCl is taken as the triplet in every method. In the reference determinant of B2GP-PLYP-D3(BJ), TaCl is a mixture of spins (⟨S²⟩ is 2.36, against 2.00 for a pure triplet), which makes B2GP-PLYP-D3(BJ) less sure. Its own record has more doubts.", "ωB97M-V": 0.7, "PBE0-D3(BJ)": 0.81, "B2GP-PLYP-D3(BJ)": 0.75, "CCSD(T)": 0.76}, {"member": "e⁻ + TaOCl → TaO + Cl⁻", "note": "The methods disagree on the spin of TaOCl: the triplet is lower in PBE0-D3(BJ), by up to 0.03 eV. The relaxed TaOCl is taken as the singlet in every method. In ωB97M-V, TaOCl is a mixture of spins (⟨S²⟩ is 0.64, against 0.00 for a pure singlet), and no energy is corrected for that. Its own record has more doubts."}, {"member": "e⁻ + TaO2Cl → TaO2 + Cl⁻", "ωB97M-V": 1.07, "PBE0-D3(BJ)": 0.99, "r²SCAN-D4": 1.01, "B2GP-PLYP-D3(BJ)": 1.05, "CCSD(T)": 1.02}]}, {"quantity": "the threshold at 0 K of dissociative ionisation, in eV", "methods_and_checks": ["A threshold is the least energy that an electron has to bring for the parts at rest, with no barrier or resonance calculated, and a negative one means that the step gives out energy. Single points in PySCF, in a triple-zeta basis with diffuse functions (quadruple zeta for CCSD(T)), on ωB97X-D3(BJ) structures, with a shared spin–orbit shift and, unless the value is vertical, zero-point energy. A member may never have been made. Each ion has the lowest form that any start reached. Other isomers weren't searched for, and may lie lower. The check that follows covers only the members that are marked as within it. On 16 measured thresholds of dissociative ionisation (of halomethanes, three hydrides and three carbonyls), ωB97M-V is off by a mean of 0.25 eV (2.1%), which passes the limit of 3% that was set beforehand, as do its trends."], "members": [{"member": "e⁻ + TaCl → Ta⁺ + Cl + 2 e⁻", "note": "The methods disagree on the spin of TaCl: the quintet is lower in PBE0-D3(BJ) and r²SCAN-D4, by up to 0.22 eV. The relaxed TaCl is taken as the triplet in every method. The spin–orbit shift, which is only rough for a transition metal's ions, is 0.16 eV for this value. Its own record has more doubts.", "ωB97M-V": 11.99, "PBE0-D3(BJ)": 11.72, "r²SCAN-D4": 11.69, "B2GP-PLYP-D3(BJ)": 11.87, "CCSD(T)": 11.92}, {"member": "e⁻ + TaOCl → TaO⁺ + Cl + 2 e⁻", "note": "The methods disagree on the spin of TaOCl: the triplet is lower in PBE0-D3(BJ), by up to 0.03 eV. The relaxed TaOCl is taken as the singlet in every method. In ωB97M-V, TaOCl is a mixture of spins (⟨S²⟩ is 0.64, against 0.00 for a pure singlet), and no energy is corrected for that. Its own record has more doubts.", "ωB97M-V": 12.53, "PBE0-D3(BJ)": 12.41, "r²SCAN-D4": 12.54, "B2GP-PLYP-D3(BJ)": 12.34, "CCSD(T)": 12.34}, {"member": "e⁻ + TaO2Cl → TaO2⁺ + Cl + 2 e⁻", "ωB97M-V": 13.25, "PBE0-D3(BJ)": 13.23, "r²SCAN-D4": 13.32, "B2GP-PLYP-D3(BJ)": 13.12, "CCSD(T)": 13.09}], "agreement": {"margin": 0.05, "all methods": {"on_each_member's_sign": {"agree": 3, "disagree": 0}, "on_each_pair's_order": {"agree": 3, "disagree": 0}}, "PBE0-D3(BJ) against ωB97M-V": {"on_each_member's_sign": {"agree": 3, "disagree": 0}, "on_each_pair's_order": {"agree": 3, "disagree": 0}, "mean_difference": -0.137, "mean_absolute_difference_in_changes_between_members_as_percent_of_their_mean_size": 19.8}, "r²SCAN-D4 against ωB97M-V": {"on_each_member's_sign": {"agree": 3, "disagree": 0}, "on_each_pair's_order": {"agree": 3, "disagree": 0}, "mean_difference": -0.0733, "mean_absolute_difference_as_percent_of_the_mean_size": 1.0, "mean_absolute_difference_in_changes_between_members_as_percent_of_their_mean_size": 29.4}, "B2GP-PLYP-D3(BJ) against ωB97M-V": {"on_each_member's_sign": {"agree": 3, "disagree": 0}, "on_each_pair's_order": {"agree": 3, "disagree": 0}, "mean_difference": -0.147, "mean_absolute_difference_as_percent_of_the_mean_size": 1.2, "mean_absolute_difference_in_changes_between_members_as_percent_of_their_mean_size": 5.6}, "CCSD(T) against ωB97M-V": {"on_each_member's_sign": {"agree": 3, "disagree": 0}, "on_each_pair's_order": {"agree": 3, "disagree": 0}, "mean_difference": -0.14, "mean_absolute_difference_in_changes_between_members_as_percent_of_their_mean_size": 9.5}}}, {"quantity": "the threshold at 0 K of dissociative attachment, with the electron on what remains, in eV", "methods_and_checks": ["A threshold is the least energy that an electron has to bring for the parts at rest, with no barrier or resonance calculated, and a negative one means that the step gives out energy. Single points in PySCF, in a triple-zeta basis with diffuse functions (quadruple zeta for CCSD(T)), on ωB97X-D3(BJ) structures, with a shared spin–orbit shift and, unless the value is vertical, zero-point energy. A member may never have been made. Each ion has the lowest form that any start reached. Other isomers weren't searched for, and may lie lower. Thresholds of attachment aren't checked against measurements."], "members": [{"member": "e⁻ + TaCl → Ta⁻ + Cl", "note": "The methods disagree on the spin of TaCl: the quintet is lower in PBE0-D3(BJ) and r²SCAN-D4, by up to 0.22 eV. The relaxed TaCl is taken as the triplet in every method. The spin–orbit shift, which is only rough for a transition metal's ions, is 0.26 eV for this value. Its own record has more doubts.", "ωB97M-V": 4.5, "PBE0-D3(BJ)": 4.19, "r²SCAN-D4": 4.22, "B2GP-PLYP-D3(BJ)": 4.47, "CCSD(T)": 4.31}, {"member": "e⁻ + TaOCl → TaO⁻ + Cl", "note": "The methods disagree on the spin of TaOCl: the triplet is lower in PBE0-D3(BJ), by up to 0.03 eV. The relaxed TaOCl is taken as the singlet in every method. Its own record has more doubts.", "ωB97M-V": 3.53, "PBE0-D3(BJ)": 3.53, "r²SCAN-D4": 3.76, "B2GP-PLYP-D3(BJ)": 3.66, "CCSD(T)": 3.36}, {"member": "e⁻ + TaO2Cl → TaO2⁻ + Cl", "ωB97M-V": 2.35, "PBE0-D3(BJ)": 2.45, "r²SCAN-D4": 2.66, "B2GP-PLYP-D3(BJ)": 2.41, "CCSD(T)": 2.13}], "agreement": {"margin": 0.05, "all methods": {"on_each_member's_sign": {"agree": 3, "disagree": 0}, "on_each_pair's_order": {"agree": 3, "disagree": 0}}, "PBE0-D3(BJ) against ωB97M-V": {"on_each_member's_sign": {"agree": 3, "disagree": 0}, "on_each_pair's_order": {"agree": 3, "disagree": 0}, "mean_difference": -0.07, "mean_absolute_difference_as_percent_of_the_mean_size": 3.9, "mean_absolute_difference_in_changes_between_members_as_percent_of_their_mean_size": 19.1}, "r²SCAN-D4 against ωB97M-V": {"on_each_member's_sign": {"agree": 3, "disagree": 0}, "on_each_pair's_order": {"agree": 3, "disagree": 0}, "mean_difference": 0.0867, "mean_absolute_difference_as_percent_of_the_mean_size": 7.9, "mean_absolute_difference_in_changes_between_members_as_percent_of_their_mean_size": 27.4}, "B2GP-PLYP-D3(BJ) against ωB97M-V": {"on_each_member's_sign": {"agree": 3, "disagree": 0}, "on_each_pair's_order": {"agree": 3, "disagree": 0}, "mean_difference": 0.0533, "mean_absolute_difference_as_percent_of_the_mean_size": 2.1, "mean_absolute_difference_in_changes_between_members_as_percent_of_their_mean_size": 7.4}, "CCSD(T) against ωB97M-V": {"on_each_member's_sign": {"agree": 3, "disagree": 0}, "on_each_pair's_order": {"agree": 3, "disagree": 0}, "mean_difference": -0.193, "mean_absolute_difference_as_percent_of_the_mean_size": 5.6, "mean_absolute_difference_in_changes_between_members_as_percent_of_their_mean_size": 2.3}}}]}